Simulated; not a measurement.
{"material": "amorphous HfO₂ on SiGe", "family": "amorphous insulators on silicon, germanium and other cubic channels", "design": {"channel": "SiGe", "host": "Hf", "guest": "Hf", "share": 0.4, "nitrogen": 0}, "what": "one periodic stack of amorphous HfO₂ and SiGe(001), with two interfaces", "formula": "Hf38Ge44O92Si44", "method": "A stack is periodic, with two abrupt interfaces on SiGe(001), and has no native oxide, interlayer, hydrogen or fixed charge. The insulator has just enough extra anions to take the electrons of the faces' cut bonds. The channel is an unstrained, ordered cell of eight atoms, and not a random alloy. The insulator was melted and quenched between the faces by the learned potential PET-MAD, with every mass set to 25 u, under restraints that keep the channel whole, its back bonds free of anions, the anions apart and the film unpolarised. Then r²SCAN relaxed it for up to about eight steps at one k-point, with the channel's inner planes held, and lined up the two sides by the potentials at their atoms. The insulator's edges are medians over 6 cells of the glass alone, which PET-MAD quenched and r²SCAN relaxed. They are from PBE0 with 1/ε∞ of exact exchange, in one snapshot of PET-MAD's zero-point and 300 K vibrations. The channel's edges are HSE06's at r²SCAN's lattice, with the valence edge raised as spin–orbit coupling raises r²SCAN's. The code is our DFT code, but for the channel's lattice and spin–orbit shift and the glass's ε∞, which are VASP's.", "check_against_measurements": {"summary": "This method failed its check, against internal photoemission from one group on 12 channels and photoemission from seven groups on silicon. Between channels, a change in the insulator's conduction edge over the channel's valence edge was 0.68 eV off (root mean square), where 0.5 was allowed and predicting no change gives 0.70. A change of insulator was 0.69 eV off for electrons, against 0.64, and 0.87 for holes, against 0.92. Without silica, both were about twice as far off as predicting no change. Against internal photoemission, the conduction edges of insulators other than silica lay 0.5 eV too low on silicon, on average, and 0.5 eV too high on germanium. Barriers for holes were 0.7 eV too high on average, and Al₂O₃'s and HfO₂'s on silicon 0.9 to 2.3 eV too high. Nine of the alloy channels weren't compared, SiGe among them. The channel's gap, which the barrier for electrons subtracts, is unchecked, as are the density, the permittivity and the bonds.", "properties": {}}, "caveats": ["The potential feels no long-range field, and it sets where the ions near the interface end up, and so the interface's dipole. Melting eight pairs again in r²SCAN moved their mean barriers by up to 0.7 eV, and the standard errors leave that out.", "A stack has a gap if r²SCAN gives it over 0.3 eV at its one k-point. The others are averaged in, and the mean is unsound if they are the majority.", "By our own rule, a cell is partly crystallised if its cations' strongest Bragg peak is over half a perfect crystal's. Glassy ones have 0.15 to 0.4 of it, and some lie between.", "The hybrid's gaps of these glasses can miss those of real films by about 2 eV either way. Silica's is 9.9 eV against a measured 8.9 (Afanas'ev and Stesmans, 2000)."], "this_stack": {"electron_barrier_ev": 1.779, "hole_barrier_ev": 3.573, "r2scan_gap_at_one_k_point_ev": 1.094}, "mean_of_all_stacks": {"electron_barrier_ev": 1.973, "hole_barrier_ev": 3.378, "percent_with_a_gap": 100.0}, "partly_crystallised": false, "strongest_bragg_peak_of_the_cations": 0.243, "mean_atom_of_the_channel_faces": {"bonds_to_insulator_anions": 2.125, "bonds_to_insulator_cations": 0.0, "bonds_along_the_face": 0.0, "share_with_under_four_bonds": 0.0}, "largest_force_left_ev_angstrom": 0.043, "quench_ps": 13.8, "structure_from_learned_potential": {"lattice_angstrom": [[11.106, 0.0, 0.0], [0.0, 11.106, 0.0], [0.0, 0.0, 29.529]], "sites_fractional": [["Si", 0.0288, 0.0162, 0.4666], ["Ge", 0.2274, 0.2373, 0.4751], ["Si", 0.0223, 0.5146, 0.4737], ["Ge", 0.2323, 0.7218, 0.4694], ["Si", 0.5273, 0.0272, 0.4764], ["Ge", 0.7391, 0.2408, 0.4785], ["Si", 0.5372, 0.5294, 0.475], ["Ge", 0.7431, 0.7455, 0.4672], ["Si", 0.1209, 0.3774, 0.4247], ["Ge", 0.3841, 0.1305, 0.429], ["Si", 0.1276, 0.8725, 0.422], ["Ge", 0.3888, 0.6209, 0.4253], ["Si", 0.6287, 0.3809, 0.4276], ["Ge", 0.8817, 0.1296, 0.4262], ["Si", 0.6188, 0.8852, 0.4247], ["Ge", 0.8878, 0.6234, 0.4243], ["Si", 0.0025, 0.2524, 0.3771], ["Ge", 0.2551, 0.0044, 0.3783], ["Si", 0.0042, 0.751, 0.376], ["Ge", 0.2515, 0.4996, 0.3779], ["Si", 0.5053, 0.2547, 0.3793], ["Ge", 0.7503, 0.0048, 0.3779], ["Si", 0.5035, 0.753, 0.3774], ["Ge", 0.751, 0.5019, 0.3778], ["Si", 0.1223, 0.125, 0.3291], ["Ge", 0.3778, 0.375, 0.3291], ["Si", 0.1223, 0.625, 0.3291], ["Ge", 0.3778, 0.875, 0.3291], ["Si", 0.6223, 0.125, 0.3291], ["Ge", 0.8778, 0.375, 0.3291], ["Si", 0.6223, 0.625, 0.3291], ["Ge", 0.8778, 0.875, 0.3291], ["Si", 0.0027, 0.0, 0.2821], ["Ge", 0.2472, 0.25, 0.2821], ["Si", 0.0027, 0.5, 0.2821], ["Ge", 0.2472, 0.75, 0.2821], ["Si", 0.5027, 0.0, 0.2821], ["Ge", 0.7472, 0.25, 0.2821], ["Si", 0.5027, 0.5, 0.2821], ["Ge", 0.7472, 0.75, 0.2821], ["Si", 0.1223, 0.375, 0.2351], ["Ge", 0.3778, 0.125, 0.2351], ["Si", 0.1223, 0.875, 0.2351], ["Ge", 0.3778, 0.625, 0.2351], ["Si", 0.6223, 0.375, 0.2351], ["Ge", 0.8778, 0.125, 0.2351], ["Si", 0.6223, 0.875, 0.2351], ["Ge", 0.8778, 0.625, 0.2351], ["Si", 0.0027, 0.25, 0.1881], ["Ge", 0.2472, 0.0, 0.1881], ["Si", 0.0027, 0.75, 0.1881], ["Ge", 0.2472, 0.5, 0.1881], ["Si", 0.5027, 0.25, 0.1881], ["Ge", 0.7472, 0.0, 0.1881], ["Si", 0.5027, 0.75, 0.1881], ["Ge", 0.7472, 0.5, 0.1881], ["Si", 0.1223, 0.125, 0.141], ["Ge", 0.3778, 0.375, 0.141], ["Si", 0.1223, 0.625, 0.141], ["Ge", 0.3778, 0.875, 0.141], ["Si", 0.6223, 0.125, 0.141], ["Ge", 0.8778, 0.375, 0.141], ["Si", 0.6223, 0.625, 0.141], ["Ge", 0.8778, 0.875, 0.141], ["Si", 0.0106, 0.9944, 0.0927], ["Ge", 0.2576, 0.2367, 0.0951], ["Si", 0.0029, 0.4969, 0.0968], ["Ge", 0.255, 0.7457, 0.093], ["Si", 0.4994, 0.002, 0.0951], ["Ge", 0.7514, 0.2455, 0.0916], ["Si", 0.5107, 0.4952, 0.0907], ["Ge", 0.7483, 0.7429, 0.0931], ["Si", 0.1142, 0.3549, 0.0563], ["Ge", 0.4077, 0.1446, 0.0447], ["Si", 0.1366, 0.8737, 0.0448], ["Ge", 0.386, 0.6201, 0.0442], ["Si", 0.6311, 0.3703, 0.0404], ["Ge", 0.8871, 0.1177, 0.0457], ["Si", 0.6067, 0.8622, 0.0511], ["Ge", 0.8853, 0.6183, 0.048], ["Si", 0.9983, 0.2568, 0.9993], ["Ge", 0.2867, 0.9982, 0.0006], ["Si", 0.0141, 0.7385, 0.0041], ["Ge", 0.2239, 0.4944, 0.0135], ["Si", 0.5592, 0.2504, 0.979], ["Ge", 0.7276, 0.9981, 0.0099], ["Si", 0.4756, 0.7703, 0.9957], ["Ge", 0.7922, 0.4706, 0.9969], ["O", 0.9553, 0.4487, 0.515], ["O", 0.6024, 0.7016, 0.8559], ["O", 0.6393, 0.6304, 0.4931], ["Hf", 0.9005, 0.9303, 0.5689], ["O", 0.2755, 0.0656, 0.9427], ["O", 0.0016, 0.5364, 0.6565], ["O", 0.7577, 0.0381, 0.5692], ["O", 0.4423, 0.3258, 0.8082], ["Hf", 0.4977, 0.8016, 0.8027], ["O", 0.6218, 0.195, 0.8473], ["O", 0.7799, 0.7479, 0.9049], ["O", 0.7871, 0.7918, 0.5237], ["Hf", 0.041, 0.562, 0.8204], ["O", 0.4361, 0.8273, 0.8735], ["Hf", 0.2882, 0.6446, 0.7638], ["O", 0.8034, 0.2938, 0.624], ["O", 0.0208, 0.3123, 0.5996], ["O", 0.1181, 0.6108, 0.9968], ["O", 0.6249, 0.1289, 0.4898], ["O", 0.37, 0.1833, 0.8719], ["O", 0.2885, 0.6491, 0.9226], ["O", 0.8784, 0.0646, 0.9323], ["O", 0.2983, 0.7623, 0.5214], ["O", 0.8462, 0.2158, 0.8727], ["O", 0.8558, 0.9404, 0.7274], ["Hf", 0.5644, 0.4374, 0.7771], ["O", 0.9525, 0.5278, 0.7582], ["Hf", 0.4083, 0.8411, 0.562], ["O", 0.7718, 0.5174, 0.9406], ["O", 0.4385, 0.5063, 0.7344], ["O", 0.5432, 0.2697, 0.5906], ["Hf", 0.5511, 0.1443, 0.7848], ["O", 0.6503, 0.292, 0.7605], ["O", 0.4299, 0.2795, 0.9518], ["O", 0.7962, 0.0873, 0.6576], ["O", 0.3297, 0.427, 0.6047], ["O", 0.8278, 0.1385, 0.7773], ["Hf", 0.3453, 0.4432, 0.6751], ["Hf", 0.5599, 0.6482, 0.6969], ["O", 0.2399, 0.2804, 0.5322], ["Hf", 0.9499, 0.1857, 0.6496], ["O", 0.1859, 0.3545, 0.6687], ["O", 0.1236, 0.6126, 0.4889], ["Hf", 0.7987, 0.9568, 0.7953], ["O", 0.5427, 0.0178, 0.907], ["O", 0.0357, 0.9309, 0.8947], ["O", 0.2544, 0.1388, 0.6257], ["Hf", 0.3966, 0.1173, 0.6708], ["O", 0.9108, 0.8576, 0.9989], ["Hf", 0.2905, 0.0067, 0.7685], ["O", 0.08, 0.2057, 0.9571], ["O", 0.7322, 0.9625, 0.8605], ["Hf", 0.2491, 0.2648, 0.9289], ["O", 0.4167, 0.127, 0.7417], ["Hf", 0.1519, 0.9589, 0.6386], ["O", 0.3077, 0.9033, 0.6106], ["O", 0.0118, 0.054, 0.605], ["Hf", 0.7268, 0.5759, 0.8812], ["Hf", 0.698, 0.9618, 0.6902], ["O", 0.0552, 0.477, 0.8786], ["O", 0.0066, 0.7232, 0.9464], ["Hf", 0.4312, 0.6342, 0.8867], ["O", 0.8829, 0.5966, 0.5864], ["Hf", 0.2027, 0.2949, 0.5973], ["O", 0.5455, 0.7376, 0.5804], ["Hf", 0.0124, 0.8423, 0.7301], ["O", 0.1969, 0.1808, 0.7795], ["Hf", 0.8094, 0.2891, 0.8127], ["O", 0.2809, 0.99, 0.6987], ["O", 0.4736, 0.9676, 0.522], ["Hf", 0.8935, 0.87, 0.9324], ["Hf", 0.7082, 0.1127, 0.9082], ["O", 0.5653, 0.061, 0.6523], ["Hf", 0.8168, 0.6626, 0.7666], ["O", 0.6865, 0.4366, 0.8304], ["O", 0.1096, 0.9608, 0.767], ["O", 0.2217, 0.5593, 0.7083], ["O", 0.3249, 0.3979, 0.8811], ["O", 0.8566, 0.599, 0.8319], ["Hf", 0.5112, 0.4388, 0.5841], ["O", 0.3829, 0.8765, 0.9798], ["O", 0.1288, 0.1112, 0.4838], ["Hf", 0.0618, 0.4533, 0.7066], ["O", 0.2006, 0.4791, 0.7959], ["O", 0.9673, 0.9499, 0.5084], ["Hf", 0.6847, 0.1648, 0.6048], ["O", 0.6727, 0.5669, 0.7421], ["O", 0.4598, 0.9917, 0.8119], ["O", 0.0423, 0.8288, 0.5965], ["O", 0.6394, 0.7962, 0.6788], ["O", 0.1032, 0.7003, 0.8612], ["Hf", 0.0185, 0.1485, 0.7591], ["Hf", 0.1233, 0.5924, 0.9231], ["O", 0.6835, 0.5015, 0.5789], ["O", 0.9005, 0.3552, 0.9824], ["O", 0.7697, 0.2864, 0.5354], ["O", 0.7173, 0.9297, 0.9529], ["O", 0.6432, 0.0162, 0.7523], ["Hf", 0.5023, 0.322, 0.8818], ["O", 0.6369, 0.1219, 0.9825], ["Hf", 0.619, 0.8465, 0.9024], ["O", 0.2291, 0.9844, 0.843], ["Hf", 0.249, 0.318, 0.8242], ["O", 0.9824, 0.3034, 0.8001], ["O", 0.4759, 0.4723, 0.5195], ["O", 0.6846, 0.7992, 0.7825], ["Hf", 0.0018, 0.1187, 0.8859], ["O", 0.9213, 0.8148, 0.7967], ["O", 0.1003, 0.806, 0.675], ["O", 0.536, 0.7233, 0.9476], ["O", 0.4096, 0.6254, 0.818], ["Hf", 0.8656, 0.4116, 0.5732], ["O", 0.143, 0.2357, 0.8732], ["O", 0.3096, 0.8258, 0.7857], ["Hf", 0.3689, 0.0055, 0.8857], ["O", 0.8901, 0.7149, 0.7062], ["O", 0.4965, 0.5425, 0.6471], ["Hf", 0.0922, 0.8691, 0.8319], ["O", 0.8092, 0.8038, 0.6136], ["O", 0.114, 0.7108, 0.7735], ["Hf", 0.7156, 0.6849, 0.5714], ["O", 0.6363, 0.279, 0.9292], ["O", 0.9753, 0.0365, 0.8246], ["O", 0.2064, 0.4284, 0.9573], ["O", 0.9793, 0.2829, 0.7091], ["O", 0.546, 0.4979, 0.8961], ["O", 0.4526, 0.7339, 0.7385], ["O", 0.4265, 0.289, 0.6795], ["Hf", 0.9584, 0.704, 0.636], ["O", 0.0438, 0.0652, 0.6927]]}, "structure_after_r2scan": {"lattice_angstrom": [[11.106, 0.0, 0.0], [0.0, 11.106, 0.0], [0.0, 0.0, 29.529]], "sites_fractional": [["Si", 0.0249, 0.0191, 0.4655], ["Ge", 0.2219, 0.2389, 0.4734], ["Si", 0.0175, 0.5158, 0.4713], ["Ge", 0.2271, 0.7218, 0.4677], ["Si", 0.524, 0.0274, 0.4724], ["Ge", 0.7341, 0.2411, 0.4758], ["Si", 0.5322, 0.5324, 0.4712], ["Ge", 0.7393, 0.7473, 0.4638], ["Si", 0.1178, 0.3771, 0.4239], ["Ge", 0.3791, 0.1333, 0.4281], ["Si", 0.123, 0.8725, 0.4223], ["Ge", 0.3838, 0.6249, 0.4234], ["Si", 0.6258, 0.3814, 0.4265], ["Ge", 0.8793, 0.1324, 0.4254], ["Si", 0.6168, 0.8852, 0.4227], ["Ge", 0.8843, 0.6263, 0.4231], ["Si", 0.0013, 0.2525, 0.376], ["Ge", 0.2525, 0.0028, 0.378], ["Si", 0.0033, 0.7512, 0.375], ["Ge", 0.2496, 0.4981, 0.377], ["Si", 0.5035, 0.2541, 0.3783], ["Ge", 0.7505, 0.0046, 0.3769], ["Si", 0.502, 0.7531, 0.3758], ["Ge", 0.75, 0.501, 0.3769], ["Si", 0.1223, 0.125, 0.3291], ["Ge", 0.3778, 0.375, 0.3291], ["Si", 0.1223, 0.625, 0.3291], ["Ge", 0.3778, 0.875, 0.3291], ["Si", 0.6223, 0.125, 0.3291], ["Ge", 0.8778, 0.375, 0.3291], ["Si", 0.6223, 0.625, 0.3291], ["Ge", 0.8778, 0.875, 0.3291], ["Si", 0.0027, 0.0, 0.2821], ["Ge", 0.2472, 0.25, 0.2821], ["Si", 0.0027, 0.5, 0.2821], ["Ge", 0.2472, 0.75, 0.2821], ["Si", 0.5027, 0.0, 0.2821], ["Ge", 0.7472, 0.25, 0.2821], ["Si", 0.5027, 0.5, 0.2821], ["Ge", 0.7472, 0.75, 0.2821], ["Si", 0.1223, 0.375, 0.2351], ["Ge", 0.3778, 0.125, 0.2351], ["Si", 0.1223, 0.875, 0.2351], ["Ge", 0.3778, 0.625, 0.2351], ["Si", 0.6223, 0.375, 0.2351], ["Ge", 0.8778, 0.125, 0.2351], ["Si", 0.6223, 0.875, 0.2351], ["Ge", 0.8778, 0.625, 0.2351], ["Si", 0.0027, 0.25, 0.1881], ["Ge", 0.2472, 0.0, 0.1881], ["Si", 0.0027, 0.75, 0.1881], ["Ge", 0.2472, 0.5, 0.1881], ["Si", 0.5027, 0.25, 0.1881], ["Ge", 0.7472, 0.0, 0.1881], ["Si", 0.5027, 0.75, 0.1881], ["Ge", 0.7472, 0.5, 0.1881], ["Si", 0.1223, 0.125, 0.141], ["Ge", 0.3778, 0.375, 0.141], ["Si", 0.1223, 0.625, 0.141], ["Ge", 0.3778, 0.875, 0.141], ["Si", 0.6223, 0.125, 0.141], ["Ge", 0.8778, 0.375, 0.141], ["Si", 0.6223, 0.625, 0.141], ["Ge", 0.8778, 0.875, 0.141], ["Si", 0.0057, 0.9981, 0.0926], ["Ge", 0.2546, 0.2411, 0.0945], ["Si", 0.9987, 0.5001, 0.0964], ["Ge", 0.2516, 0.7487, 0.0924], ["Si", 0.4968, 0.003, 0.0946], ["Ge", 0.7468, 0.2501, 0.0913], ["Si", 0.5068, 0.4986, 0.0902], ["Ge", 0.7456, 0.7448, 0.0932], ["Si", 0.1104, 0.3586, 0.0553], ["Ge", 0.3999, 0.1422, 0.0429], ["Si", 0.1295, 0.8764, 0.0446], ["Ge", 0.3788, 0.6199, 0.0421], ["Si", 0.6262, 0.3759, 0.0391], ["Ge", 0.8789, 0.1197, 0.045], ["Si", 0.6022, 0.8618, 0.0501], ["Ge", 0.8802, 0.6214, 0.0467], ["Si", 0.9882, 0.2624, 0.0003], ["Ge", 0.2774, 0.9977, 0.0001], ["Si", 0.0053, 0.7456, 0.0037], ["Ge", 0.2125, 0.4996, 0.011], ["Si", 0.5395, 0.2507, 0.9825], ["Ge", 0.7174, 0.0018, 0.0097], ["Si", 0.4675, 0.7727, 0.995], ["Ge", 0.7851, 0.4762, 0.994], ["O", 0.9465, 0.4522, 0.5125], ["O", 0.5892, 0.7086, 0.8543], ["O", 0.6366, 0.6311, 0.4894], ["Hf", 0.8873, 0.9354, 0.5676], ["O", 0.2626, 0.0668, 0.9423], ["O", 0.0013, 0.5511, 0.6567], ["O", 0.7424, 0.0395, 0.5682], ["O", 0.4248, 0.3409, 0.8077], ["Hf", 0.485, 0.8175, 0.7998], ["O", 0.6061, 0.207, 0.847], ["O", 0.7686, 0.7572, 0.902], ["O", 0.7845, 0.7932, 0.5201], ["Hf", 0.0297, 0.5792, 0.8155], ["O", 0.4245, 0.8357, 0.8703], ["Hf", 0.2814, 0.6575, 0.7592], ["O", 0.7888, 0.3009, 0.6214], ["O", 0.0073, 0.3184, 0.5992], ["O", 0.1126, 0.619, 0.9934], ["O", 0.6227, 0.1272, 0.4865], ["O", 0.3558, 0.1899, 0.8733], ["O", 0.2688, 0.6652, 0.9161], ["O", 0.8594, 0.0711, 0.9331], ["O", 0.2953, 0.7617, 0.5196], ["O", 0.828, 0.2246, 0.8733], ["O", 0.8111, 0.9527, 0.7247], ["Hf", 0.5469, 0.4531, 0.7767], ["O", 0.9475, 0.5572, 0.7523], ["Hf", 0.4057, 0.8431, 0.5583], ["O", 0.7698, 0.522, 0.9363], ["O", 0.4308, 0.5128, 0.73], ["O", 0.53, 0.2792, 0.5846], ["Hf", 0.5177, 0.1647, 0.7855], ["O", 0.6286, 0.304, 0.761], ["O", 0.4119, 0.287, 0.9539], ["O", 0.7687, 0.1014, 0.6565], ["O", 0.3182, 0.4397, 0.6006], ["O", 0.8115, 0.1514, 0.7761], ["Hf", 0.3386, 0.4578, 0.6706], ["Hf", 0.5555, 0.6566, 0.6933], ["O", 0.227, 0.287, 0.5305], ["Hf", 0.9276, 0.1955, 0.65], ["O", 0.1799, 0.3672, 0.6668], ["O", 0.1207, 0.611, 0.4876], ["Hf", 0.774, 0.9724, 0.7938], ["O", 0.5263, 0.0236, 0.907], ["O", 0.0206, 0.9427, 0.8954], ["O", 0.2346, 0.1481, 0.6216], ["Hf", 0.3738, 0.1325, 0.6684], ["O", 0.9, 0.8647, 0.9988], ["Hf", 0.2673, 0.0182, 0.7666], ["O", 0.068, 0.2082, 0.958], ["O", 0.713, 0.9729, 0.859], ["Hf", 0.2352, 0.2661, 0.9293], ["O", 0.3905, 0.1398, 0.7391], ["Hf", 0.1468, 0.9621, 0.632], ["O", 0.2996, 0.9079, 0.6055], ["O", 0.9914, 0.0586, 0.6084], ["Hf", 0.7165, 0.5875, 0.8783], ["Hf", 0.6613, 0.9825, 0.6892], ["O", 0.0925, 0.4771, 0.8662], ["O", 0.9935, 0.7296, 0.9468], ["Hf", 0.4194, 0.6434, 0.8841], ["O", 0.874, 0.5969, 0.5863], ["Hf", 0.189, 0.3081, 0.595], ["O", 0.5402, 0.737, 0.5763], ["Hf", 0.9798, 0.8937, 0.7221], ["O", 0.1745, 0.1991, 0.7825], ["Hf", 0.7801, 0.2977, 0.8141], ["O", 0.2503, 0.0076, 0.6944], ["O", 0.4703, 0.9676, 0.5183], ["Hf", 0.8808, 0.8756, 0.9327], ["Hf", 0.69, 0.1211, 0.9091], ["O", 0.537, 0.0738, 0.6475], ["Hf", 0.8088, 0.6799, 0.7612], ["O", 0.6725, 0.4492, 0.8292], ["O", 0.092, 0.9679, 0.767], ["O", 0.2194, 0.5837, 0.7015], ["O", 0.3134, 0.4049, 0.8811], ["O", 0.8437, 0.6083, 0.8272], ["Hf", 0.5001, 0.4485, 0.5799], ["O", 0.3734, 0.8772, 0.9792], ["O", 0.1301, 0.1083, 0.4827], ["Hf", 0.0637, 0.4681, 0.7068], ["O", 0.1771, 0.482, 0.7817], ["O", 0.9582, 0.9627, 0.5084], ["Hf", 0.6698, 0.1737, 0.6], ["O", 0.6656, 0.5782, 0.7396], ["O", 0.4381, 0.0092, 0.8125], ["O", 0.0359, 0.8348, 0.5926], ["O", 0.6201, 0.8125, 0.6756], ["O", 0.0538, 0.7097, 0.8645], ["Hf", 0.999, 0.1769, 0.7617], ["Hf", 0.1109, 0.6001, 0.9199], ["O", 0.6756, 0.5023, 0.5732], ["O", 0.8949, 0.3611, 0.9805], ["O", 0.763, 0.2827, 0.5336], ["O", 0.7031, 0.9314, 0.9525], ["O", 0.6144, 0.0367, 0.7531], ["Hf", 0.4863, 0.3304, 0.8829], ["O", 0.6274, 0.1253, 0.9821], ["Hf", 0.6059, 0.8546, 0.9008], ["O", 0.2144, 0.9765, 0.8406], ["Hf", 0.2145, 0.3465, 0.8272], ["O", 0.9527, 0.3277, 0.7999], ["O", 0.4655, 0.4806, 0.5156], ["O", 0.6666, 0.8145, 0.7812], ["Hf", 0.982, 0.1269, 0.8873], ["O", 0.9062, 0.8332, 0.7889], ["O", 0.081, 0.8288, 0.6734], ["O", 0.5225, 0.7283, 0.9454], ["O", 0.3951, 0.6339, 0.8153], ["Hf", 0.8555, 0.4154, 0.5704], ["O", 0.1253, 0.2391, 0.8744], ["O", 0.3112, 0.8445, 0.774], ["Hf", 0.3538, 0.0122, 0.8835], ["O", 0.8766, 0.7382, 0.701], ["O", 0.4919, 0.5506, 0.6431], ["Hf", 0.0652, 0.8778, 0.8313], ["O", 0.8009, 0.805, 0.6094], ["O", 0.1231, 0.7193, 0.7845], ["Hf", 0.711, 0.6853, 0.5672], ["O", 0.6155, 0.2837, 0.931], ["O", 0.9564, 0.0477, 0.8251], ["O", 0.1909, 0.4351, 0.9543], ["O", 0.9737, 0.2991, 0.7074], ["O", 0.5332, 0.5069, 0.8945], ["O", 0.4528, 0.7351, 0.737], ["O", 0.4158, 0.3008, 0.6746], ["Hf", 0.9509, 0.713, 0.6347], ["O", 0.9979, 0.0732, 0.6995]]}, "definitions": "The barrier for holes is the channel's valence edge less the insulator's, and that for electrons is the insulator's conduction edge less the channel's. By our own rule, the glass's valence edge passes over one filled level for every 20 anions, which in oxides usually puts it 0.2 to 0.7 eV under the highest, and with nitrogen can put it further. Its conduction edge passes over up to as many empty levels that are spread over fewer than ten atoms.", "run_times": ["r²SCAN and HSE06 on the channel's crystal in our DFT code (8 atoms): 40 s on 16 vCPUs (AMD EPYC).", "melt, quench and vibrations of the glass with PET-MAD, 6 runs (99 atoms): 858 to 1,550 s each on 4 vCPUs (AMD EPYC, Intel Xeon).", "r²SCAN relaxation of the glass in our DFT code, 6 runs (99 atoms): 121 to 575 s each on 16 vCPUs (AMD EPYC, Intel Xeon).", "levels of the glass in our DFT code, once with HSE06 and twice with dielectric-dependent PBE0, 6 runs (99 atoms): 457 to 883 s each on 16 vCPUs (AMD EPYC, Intel Xeon).", "melt and quench of the insulator on the channel with PET-MAD, 10 runs (218 atoms): 521 to 1,100 s each on 16 vCPUs (AMD EPYC, Intel Xeon).", "r²SCAN relaxation of the stack in our DFT code, 10 runs (218 atoms): 183 to 471 s each on 16 vCPUs (AMD EPYC, Intel Xeon)."]}